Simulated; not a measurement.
{"formula": "CrVS3", "space_group": "R-3", "property": "electric field gradients and quadrupole couplings", "method": {"name": "r²SCAN", "program": "dft", "known_error": "In our tests on 74 crystals, none a known magnet or with a U, 83 quadrupole couplings lay typically 10% from the measured ones, but small ones can be far off, and in four salts with nearly degenerate d orbitals Fe's Mössbauer splittings were mostly 1.6 to 3 times too large."}, "notes": ["The gradients are for atoms at rest. Vzz is the tensor's principal value of largest size. A coupling is the size of eQVzz/h, for the isotope's tabulated quadrupole moment Q (Stone, IAEA, INDC(NDS)-0833, 2021).", "The remaining notes are on the crystal's structure and ground state.", "r²SCAN can choose the wrong magnetic order, or give one to a crystal that really has none."], "caution": "Some of these results are doubtful; see the notes after them.", "values": {"sites": {"Cr": {"Vzz_1e21_V_per_m2": 0.48, "asymmetry": 0.62, "isotope": "53Cr", "quadrupole_coupling_size_MHz": 1.73, "highest_NQR_line_MHz": 0.918}, "V": {"Vzz_1e21_V_per_m2": 3.91, "asymmetry": 0.99, "isotope": "51V", "quadrupole_coupling_size_MHz": 4.92, "highest_NQR_line_MHz": 0.943}, "S": {"Vzz_1e21_V_per_m2": -5.38, "asymmetry": 0.07, "isotope": "33S", "quadrupole_coupling_size_MHz": 9.03, "highest_NQR_line_MHz": 4.52}}}, "structure": {"cell": {"a": 5.99, "c": 16.458}, "sites": [["Cr", "6c", 0, 0, 0.1583], ["V", "6c", 0, 0, 0.3402], ["S", "18f", -0.0153, 0.3344, 0.5822]], "relaxed_in": "r²SCAN", "starting_structure": "a calculated one from the Alexandria database"}, "ground_state": {"method": "r²SCAN", "program": "dft", "energy_above_hull_meV_per_atom": 31, "magnetic_order": "antiferromagnetic"}, "notes_on_the_results": {"notes": ["By Löwdin's projections, V's d orbitals hold 3.67 electrons, and dxy + dx²−y² − (dxz + dyz)/2 − dz² is +0.31, with z along the axis of Vzz. These counts move charge from anions to cations, so they compare only between sites with like neighbours, and to about 0.03 electron. A positive imbalance makes Vzz more positive, but uneven p orbitals, which aren't counted, often outweigh it.", "The gradients are those of the magnetic state, whose order, uneven filling of the orbitals or slight distortion can give a site a gradient or an asymmetry that the structure's symmetry forbids. Where it makes a site's atoms differ, the largest is given. Vzz runs from −5.38 to −4.33 at S. An NQR line leaves out the hyperfine field of that order, which would split it.", "Where the asymmetry is near 1, Vzz's sign and axis say little.", "The remaining notes are on the crystal's structure and ground state.", "Another structure of this formula, one from Alexandria in space group P2_1/m, lies 20 meV per atom below the crystal.", "In its magnetic order, a distortion strains the crystal by up to 1.6% and shifts atoms by up to 0.08 Å, which is averaged out in the structure that is given.", "Without a U, the gap in r²SCAN of a compound with moments on an open d shell can be several times too narrow."]}, "run_times": {"this_property": ["r²SCAN single point with electric field gradients (20 atoms, 108 k-points, spin-polarised): 41 s on 16 vCPUs (AMD EPYC).", "r²SCAN single point (20 atoms, 108 k-points, spin-polarised): 65 s on 16 vCPUs (AMD EPYC).", "Together these used 28 vCPU-minutes."]}}